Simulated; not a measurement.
{"property": "XPS core-level shifts at a defect", "host": "silicon", "formula": "Si", "space_group": "Fd-3m", "defect": "Sb on a site of Si next to Zn on a site of Si", "symbol": "Sb_Si–Zn_Si(-1)", "charge": -1, "series": ["Core-level shifts of Sb in silicon", "Core-level shifts of Zn in silicon", "Core-level shifts of the host's atoms around a guest on a site of Si next to Zn on a site of Si in silicon"], "method": "Every value is calculated by DFT, and not measured, in the plane-wave PAW program VASP 6.6.1. The cell has 216 sites, on a lattice from r²SCAN in our DFT code, with one mean-value k-point, a cutoff of 320 eV, a finer grid for the density than usual and the PAW files Sb_d_GW, Si_GW and Zn. The start is the lowest state of this charge in an earlier search of many sites, shapes and spins, in r²SCAN and HSE06. Its relaxation is in the meta-GGA r²SCAN, as a closed shell. That state's bonds, charges and core levels are used to choose at most three atoms, within 5.5 Å of the defect. On that structure, r²SCAN, the screened hybrid HSE06 and the GGA PBEsol give each one's binding energy as the difference of two total energies (ΔSCF), without and with a whole core hole. Its electron leaves the cell, the valence electrons relax, and the atoms and the other core electrons are held. The hole has no spin, and there is no spin–orbit coupling. Such an energy holds a constant of the PAW file, so only its shift is given, from a reference in the same supercell. Our own code aligns each cell with the perfect one by its far atoms' core levels, and takes out the potential of a charged defect's images, as Kumagai and Oba's point charges (Phys. Rev. B 89, 195205) in the crystal's calculated static permittivity. The warm-ups start from neutral atoms' density, which in a charged cell draws a harmless warning from VASP's mixer (BRMIX).", "definitions": "A positive shift is to a higher binding energy. It's that between two peaks of one sample, with one Fermi level, in the limit of few defects. A defect that moves the Fermi level also moves all the peaks together, which isn't counted. A charged defect's own potential is counted, with no screening by free carriers or by a nearby defect of the other sign. The initial-state part is from the Kohn–Sham core level in the ground state, and the screening part is the rest, which is negative where the electrons screen the hole better than at the reference. The final state is the one that an SCF with a closed shell reached, and there are no satellites, widths or intensities. Few atoms lie beside a dilute defect, so a shift doesn't show that its peak could be seen. A small v is a vacancy.", "lab_check": "This method missed its lab check, whose mark was a mean miss of 25%. On 36 shifts of a host's atom with one or two known bonds changed, r²SCAN's mean miss was 0.63 eV, or 56% of the measured shifts' mean size (59% in HSE06 and 52% in PBEsol). Of the 34 that were measured at 0.3 eV or more, it gave 33 the right sign and 1 almost no shift, but it gave the smaller shift of Si–H in silicon the wrong sign. All are lines of O, C, Si, Ge or As, so no metal's line was checked, and none was measured at a lone defect in a bulk crystal. They are of the same bond at a surface, at an interface or in a film, where its strain, screening and charge differ. Our shift was too large in 13 of the 14 where our defect was charged (mostly O–H), and too small in 15 of the 22 where it was neutral. On 6 shifts between two forms of a guest, mostly in heavily doped or implanted samples, r²SCAN's mean miss was 2.55 eV (89%), with every sign right. Most of that miss is from two shifts in SiO₂ between forms of opposite charge, which it made about 2.5 times too large.", "known_error": "In our tests in r²SCAN, a cell about twice as large moved 35 shifts at 16 charged defects by a mean 0.02 eV (1.5% of their mean size) and at most 0.08, and 12 shifts at 6 neutral ones by a mean 0.04 eV (6%) and at most 0.15, at a deep defect in silicon. A cutoff of 600 eV with harder PAW files for the light elements moved 20 shifts by a mean 0.01 eV (0.7%). Like atoms' core levels in the perfect cells differ by up to 0.04 eV, and mostly by under 0.01, so a shift of under 0.1 eV means little. Searching 61 defects again, with three times the random moves, found a lower state at 7 of their 183 stable charges (4%).", "notes": ["With one k-point, atoms that should be alike beside a deep defect in silicon can differ in their places and shifts, and the most shifted of them is the one given. ", "In our tests on a few gas molecules, the frozen core of this PAW file for Si made Si 2p shifts about 10% larger than all-electron ΔSCF's in PySCF with bonds to F or Cl, and about 20% with bonds to O."], "lines": [{"line": "Sb 3d", "atom": "Sb1", "which": "the defect's own Sb", "neighbours_in_r²SCAN": "3 Si at 2.54 to 2.55 Å and 1 Zn at 2.57 Å", "against": "the line of Sb_Si(+1) in the same crystal", "shift_eV": {"r²SCAN": -1.17, "HSE06": -1.18, "PBEsol": -1.07}, "agreement_between_methods": "The three methods agree on the sign. They span 0.11 eV, or 10% of their mean size.", "parts_in_r²SCAN_eV": {"initial_state": -1.19, "screening": 0.02}, "alignment_and_images_included_in_r²SCAN_eV": -0.45, "reference_sites_in_r²SCAN": [{"neighbours": "4 Si at 2.56 Å"}]}, {"line": "Zn 2p", "atom": "Zn2", "which": "the defect's own Zn", "neighbours_in_r²SCAN": "3 Si at 2.32 Å and 1 Sb at 2.57 Å", "against": "the line of Zn_Si(-2) in the same crystal", "shift_eV": {"r²SCAN": 0.55, "HSE06": 0.57, "PBEsol": 0.5}, "agreement_between_methods": "The three methods agree on the sign. They span 0.07 eV, or 13% of their mean size.", "parts_in_r²SCAN_eV": {"initial_state": 0.42, "screening": 0.13}, "alignment_and_images_included_in_r²SCAN_eV": 0.24, "reference_sites_in_r²SCAN": [{"neighbours": "4 Si at 2.34 Å"}]}, {"line": "Si 2p", "atom": "Si3", "which": "the Si whose bonds the defect changes most, or one of several such, which is on or near a site of its own, 2.3 Å from the nearest part of the defect", "neighbours_in_r²SCAN": "1 Zn at 2.32 Å and 3 Si at 2.33 to 2.34 Å", "against": "the line of Si in the perfect crystal", "shift_eV": {"r²SCAN": -1.0, "HSE06": -1.03, "PBEsol": -0.91}, "agreement_between_methods": "The three methods agree on the sign. They span 0.12 eV, or 12% of their mean size.", "parts_in_r²SCAN_eV": {"initial_state": -0.98, "screening": -0.02}, "alignment_and_images_included_in_r²SCAN_eV": -0.21, "reference_sites_in_r²SCAN": [{"neighbours": "4 Si at 2.36 Å"}]}], "structure_in_r²SCAN": {"shape": "One Sb lies on a 4-fold site of Si, with 3 Si at 2.54 to 2.55 Å and 1 Zn at 2.57 Å. One Zn lies 0.30 Å from a 4-fold site of Si, with 3 Si at 2.32 Å and 1 Sb at 2.57 Å. Those two atoms are 2.57 Å apart.", "largest_force_eV_per_Å": 0.03, "triplet_above_the_closed_shell_at_this_structure_and_k_point_eV": 0.9, "nearest_and_most_shifted_atoms": {"columns": "atom, x, y and z (Å from the defect's middle), and initial-state shift (eV; Sb 3d, Si 2p and Zn 2p) from its own site in the perfect crystal, or for one of the defect's own atoms from its reference", "rows": ["Sb1 -0.741 0.744 0.742 -1.19", "Zn2 0.741 -0.744 -0.742 +0.42", "Si3 -0.811 -1.961 -1.966 -0.98", "Si4 1.966 -1.959 0.811 -0.98", "Si5 1.961 0.814 -1.960 -0.95", "Si6 0.648 2.252 2.250 -0.04", "Si7 -2.249 2.252 -0.647 -0.04", "Si8 -2.250 -0.645 2.252 -0.05", "Si9 3.307 -0.540 -3.306 -0.41", "Si10 0.539 -3.310 -3.310 -0.42", "Si11 3.311 -3.309 -0.537 -0.42", "Si12 -2.153 -3.304 -0.601 -0.37", "Si13 0.603 -3.304 2.153 -0.37", "Si14 -2.157 -0.599 -3.308 -0.37", "Si15 0.600 2.156 -3.306 -0.37", "Si16 3.307 2.155 -0.598 -0.37", "Si17 3.308 -0.600 2.157 -0.37"]}, "references": {"Sb_Si(+1)": "One Sb lies on a 4-fold site of Si, with 4 Si at 2.56 Å.", "Zn_Si(-2)": "One Zn lies on a 4-fold site of Si, with 4 Si at 2.34 Å."}, "primitive_cell_Å": ["0.0000 2.7221 -2.7221", "-2.7221 -2.7221 0.0000", "0.0000 2.7221 2.7221"], "supercell_matrix": [[-3, -6, -3], [-3, 0, 3], [-3, 0, -3]], "nearest_image_Å": 16.3}, "run_times": ["r²SCAN relaxation in VASP, with core levels and a triplet's single point, 3 runs (216 atoms): 730 to 1,458 s each on 16 vCPUs (AMD EPYC).", "r²SCAN relaxation of the perfect cell in VASP, with core levels (216 atoms): 389 s on 16 vCPUs (AMD EPYC).", "r²SCAN single point in VASP, and its Bader charges in critic2 (216 atoms): 1,097 s on 16 vCPUs (AMD EPYC).", "r²SCAN single points without a core hole and with each, in VASP, from a semilocal warm-up, 4 runs (216 atoms): 480 to 2,408 s each on 16 vCPUs (AMD EPYC).", "HSE06 single point without a core hole, in VASP, from a semilocal warm-up, 4 runs (216 atoms): 1,073 to 2,638 s each on 16 vCPUs (AMD EPYC).", "HSE06 single point with a core hole, in VASP, from a semilocal warm-up, 6 runs (216 atoms): 831 to 2,014 s each on 16 vCPUs (AMD EPYC, Intel Xeon).", "PBEsol single points without a core hole and with each, in VASP, from a semilocal warm-up, 4 runs (216 atoms): 338 to 772 s each on 16 vCPUs (AMD EPYC, Intel Xeon).", "PBEsol single point without a core hole, in VASP, from a semilocal warm-up (216 atoms): 176 s on 16 vCPUs (AMD EPYC)."]}